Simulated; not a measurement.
{"formula": "BaEuMgSb2", "space_group": "Cmc2_1", "property": "Mössbauer parameters", "of": {"nucleus": "121Sb"}, "method": {"name": "r²SCAN+rVV10", "program": "dft", "known_error": "In our tests its isomer shifts missed 16 measured ones by 0.5 mm/s on average, and its quadrupole couplings missed 83 measured ones of various elements, three of them Sb's, by 10% in the median."}, "notes": ["The parameters are for atoms at rest. Velocities are for the γ ray of 37.13 keV. The coupling is eQVzz, for the ground level's tabulated quadrupole moment Q of −543 mb (Stone, IAEA, INDC(NDS)-0833, 2021). A site's number counts its element's sites in the structure's order.", "The hyperfine field rests on the calculated magnetic order, leaves out its orbital and dipolar parts, and isn't given as a value. At Sb in Pd₂MnSb it was 15% too large (Phys. Rev. C 13, OSTI 7362589).", "The isomer shift is against InSb, from the density at the nucleus by a straight line that is fitted to the measured shifts of 16 sites. In our tests that line put InSb itself at +0.47 mm/s, and not at zero. How well it ranks similar crystals hasn't been tested.", "Spin–orbit coupling is left out, which can move the gradients at and beside Eu and Sb. In our tests it moved some heavy elements' by next to nothing, and Bi's in Bi₂Se₃ by over half.", "The gradients are those of the magnetic state, whose order, uneven filling of the orbitals or slight distortion can give a site a gradient or an asymmetry that the structure's symmetry forbids.", "The remaining notes are on the crystal's structure and ground state.", "r²SCAN can make the volume of a compound of divalent Eu 5% too small."], "caution": "The crystal's structure or ground state is in some doubt; see the notes after the results.", "structure": {"cell": {"a": 4.847, "b": 18.646, "c": 7.536}, "sites": [["Ba", "4a", 0, 0.1996, 0], ["Eu", "4a", 0, 0.0205, 0.2868], ["Mg", "4a", 0, 0.4069, 0.1206], ["Sb", "4a", 0, 0.1639, 0.5281], ["Sb", "4a", 0, 0.4405, 0.504]], "relaxed_in": "r²SCAN+rVV10", "starting_structure": "a calculated one from the Open Quantum Materials Database"}, "values": {"sites": {"Sb1": {"isomer_shift_mm_per_s": 1.27, "quadrupole_coupling_mm_per_s": 4.19, "Vzz_1e21_V_per_m2": -9.55, "asymmetry": 0.24, "Vzz_axis": "at 81° to its shortest bond (to Mg)", "contact_hyperfine_field_T": null}, "Sb2": {"isomer_shift_mm_per_s": 1.36, "quadrupole_coupling_mm_per_s": -4.26, "Vzz_1e21_V_per_m2": 9.72, "asymmetry": 0.52, "Vzz_axis": "at 43° to its shortest bond (to Mg)", "contact_hyperfine_field_T": null}}, "mean_isomer_shift_mm_per_s": 1.32}, "ground_state": {"method": "r²SCAN+rVV10", "program": "dft", "energy_above_hull_meV_per_atom": 0, "magnetic_order": "ferromagnetic", "kind_of_order_is_decided_in_this_method": false}, "notes_on_the_results": {"notes": ["At Sb1 the calculation gives a contact hyperfine field of −2.6 T, counted as positive along the crystal's net spin moment.", "At Sb2 the calculation gives a contact hyperfine field of −13.7 T, counted as positive along the crystal's net spin moment.", "By Löwdin's projections, Sb1's valence shell holds 1.59 s and 4.29 p electrons, of which the p orbital along the axis of Vzz holds 1.45 electrons, and the two across it 1.42 each on average; Sb2's valence shell holds 1.53 s and 4.14 p electrons, of which the p orbital along the axis of Vzz holds 1.38 electrons, and the two across it 1.38 each on average. These counts move charge from anions to cations, so they compare only between sites with like neighbours, and to about 0.03 electron. In our tests an imbalance of under 0.2 electron followed the gradient poorly. In a few test crystals an s electron was worth about −19 mm/s of shift, and a p electron +1.", "The remaining notes are on the crystal's structure and ground state.", "The magnetic order is undecided, since the lowest states are too close to rank with confidence.", "r²SCAN puts europium's filled 4f states too high, which often closes a gap, and then makes its magnetic order unreliable. In that functional the crystal's electrons nearly fill whole bands, so the real one may well be a semiconductor.", "Spin–orbit coupling takes the ground state's density of states at the Fermi level from 0.10 to 0.62 per eV per atom. So large a change may come from a sharp peak, and is then unreliable.", "r²SCAN+rVV10 can choose the wrong magnetic order in a metal."]}, "run_times": {"this_property": ["r²SCAN+rVV10 single point with electric field gradients, 2 runs (10 atoms, spin-polarised): 3.2 min (648 k-points) and 5.7 min (1,296 k-points) on 16 vCPUs (Intel Xeon).", "r²SCAN+rVV10 single point (10 atoms, 320 k-points, spin-polarised): 1.9 min on 16 vCPUs (Intel Xeon).", "Together these used 2.9 vCPU-hours."]}}